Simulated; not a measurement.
{"formula": "Eu2TiO5", "space_group": "Pnma", "property": "Mössbauer parameters", "of": {"nucleus": "151Eu"}, "method": {"name": "r²SCAN", "program": "dft", "known_error": "In our tests its isomer shifts missed 26 measured ones by 1.3 mm/s on average, of a range of 14."}, "notes": ["The parameters are for atoms at rest. Velocities are for the γ ray of 21.54 keV. The coupling is eQVzz, for the ground level's tabulated quadrupole moment Q of +903 mb (Stone, IAEA, INDC(NDS)-0833, 2021). A site's number counts its element's sites in the structure's order.", "The isomer shift is against EuF₃, from the density at the nucleus by a straight line that is fitted to the measured shifts of 26 sites. It spreads the shifts of Eu(II) about half as widely again as they are measured. For Eu(III) it has held only in oxides and a fluoride. Beside Cl and Br, r²SCAN left that ion partly divalent, and its shift 4 mm/s too low. We haven't compared this nucleus's calculated couplings with measured ones.", "Spin–orbit coupling is left out, which can move the gradients at and beside Eu. In our tests it moved some heavy elements' by next to nothing, and Bi's in Bi₂Se₃ by over half.", "The gradients are those of the magnetic state, whose order, uneven filling of the orbitals or slight distortion can give a site a gradient or an asymmetry that the structure's symmetry forbids.", "The line was fitted to shifts from −13.6 to +0.8 mm/s, so one outside that range may be further off.", "The remaining notes are on the crystal's structure and ground state.", "r²SCAN puts Eu's filled 4f levels too high, which narrows the gap of a compound of divalent Eu or closes it, and its volume can be 5% too small. It also binds trivalent Eu too weakly, by about 0.6 eV for each Eu atom beyond its usual error, in our test against measurement.", "Beside the open 4f shell of trivalent Ce, Eu or Yb, the gap in r²SCAN usually opens at the 4f levels, and was 4 to 8 times too narrow in our tests on five oxides.", "r²SCAN can choose the wrong magnetic order, or give one to a crystal that really has none."], "caution": "The crystal's structure or ground state is in some doubt; see the notes after the results.", "structure": {"cell": {"a": 10.603, "b": 3.778, "c": 11.25}, "sites": [["Eu", "4c", 0.1066, 0.25, 0.2197], ["Eu", "4c", 0.1355, 0.25, 0.5604], ["Ti", "4c", 0.1833, 0.25, 0.8777], ["O", "4c", 0.021, 0.25, 0.8394], ["O", "4c", 0.2267, 0.25, 0.0414], ["O", "4c", 0.2681, 0.25, 0.7295], ["O", "4c", 0.2639, 0.25, 0.3813], ["O", "4c", 0.4932, 0.25, 0.1033]], "relaxed_in": "r²SCAN", "starting_structure": "a measured one from the Crystallography Open Database"}, "values": {"sites": {"Eu1": {"isomer_shift_mm_per_s": 1.3, "quadrupole_coupling_mm_per_s": null}, "Eu2": {"isomer_shift_mm_per_s": 1.0, "quadrupole_coupling_mm_per_s": null}}, "mean_isomer_shift_mm_per_s": 1.1}, "ground_state": {"method": "r²SCAN", "program": "dft", "energy_above_hull_meV_per_atom": 0, "magnetic_order": "ferromagnetic"}, "notes_on_the_results": {"notes": ["At Eu1 the calculation gives a quadrupole coupling eQVzz of +14.75 mm/s, from Vzz = +11.7 towards a neighbouring O and η = 0.31, with Vzz in 10²¹ V/m².", "At Eu2 the calculation gives a quadrupole coupling eQVzz of +15.26 mm/s, from Vzz = +12.1 towards a neighbouring O and η = 0.12, with Vzz in 10²¹ V/m².", "No quadrupole coupling is given as a value, since the f shell isn't half full, and this calculation can't be relied on for which of its orbitals are filled.", "No hyperfine field is given, since in our tests at Eu and Gd its contact part was 3 to 8 times the whole measured field.", "The remaining notes are on the crystal's structure and ground state.", "Its Eu has a moment of about 6 μB, which marks it as trivalent, or nearly so. The real trivalent ion has no moment in its ground state, since its orbital moment, which is left out here, cancels its spin. r²SCAN also puts its one empty majority-spin 4f level at or just above the Fermi level, which closes any real gap or makes it far too narrow."]}, "run_times": {"this_property": ["r²SCAN single point with electric field gradients (32 atoms, 96 k-points, spin-polarised): 2.6 min on 16 vCPUs (AMD EPYC)."]}}